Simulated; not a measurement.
{"material": "amorphous Tm₀.₇La₀.₃O₁.₂₉N₀.₁₄ on GaN", "family": "amorphous insulators on GaN and silicon carbide", "design": {"channel": "GaN", "host": "Tm", "guest": "La", "share": 0.3, "nitrogen": 0.1}, "what": "one periodic stack of amorphous Tm₀.₇La₀.₃O₁.₂₉N₀.₁₄ and GaN(0001), with two interfaces", "formula": "Ga120La13Tm30H18N127O63", "method": "Quenched from the melt with the learned potential PET-MAD, and partly relaxed in r²SCAN (our DFT code) with the channel's inner planes held. The barriers use this stack's line-up, HSE06 edges for the channel, and dielectric-dependent PBE0 edges for the vibrating glass. The channel is two mirrored halves, whose backs are capped with hydrogen and face each other across a gap.", "check_against_measurements": {"summary": "Barriers for holes were compared with 18 photoemission values from three groups, mostly of simple oxides on GaN. A change of insulator within one group's values was 0.63 eV off, against 1.03 eV for predicting no change, but among the metal oxides alone it was hardly better than predicting no change. Barriers for electrons failed the same check (1.6 eV off, no better than no change), and oxynitrides, the interface's own dipole and the other properties are unchecked.", "properties": {"barrier for holes": {"bar": "missed, with an error in a change of 0.63 eV, where 0.5 was allowed and predicting no change gives 1.03", "least_change_taken_as_resolved": "0.65 eV"}}, "failed": {"barrier for electrons": "an error in a change of 1.63 eV, against a bar of 0.50 and 1.60 for predicting no change"}}, "known_limit": "Against 12 measured cases on GaN and SiC, ten of this method's conduction edges were within about 0.8 eV, as often high as low. MgO's was about 3 eV too low, and that of an oxide of Al and Ti 1.5 eV too high. So a change in the barrier for electrons between insulators was no better than predicting none. Where our DFT code holds a lanthanide's 4f shell in the core, it uses pslibrary's PAW files with an added f projector. That projector was set by agreement with VASP, so a repeat in VASP isn't wholly independent.", "caveats": ["The learned potential treated Tm as Lu. DFT has Tm with its 4f shell in the core, so the edges leave out any 4f levels.", "By our own rule, a cell is partly crystallised if its cations' strongest Bragg peak is over half a perfect crystal's. Glassy ones have 0.15 to 0.4 of it, and some lie between.", "The hybrid's gaps of these glasses can miss those of real films by about 2 eV either way. Silica's is 9.9 eV against a measured 8.9 (Afanas'ev and Stesmans, 2000), and MgO's barriers on GaN are 2.3 eV for holes and 0.1 for electrons, against a measured 1.2 and 2.8 (Supardan and colleagues, 2019)."], "quench_ps": 13.8, "partly_crystallised": false, "strongest_bragg_peak_of_the_cations": 0.221, "barriers_ev": {"electrons": 1.368, "holes": -0.331}, "r2scan_gap_at_one_k_point_ev": 0.745, "largest_force_left_ev_angstrom": 0.139, "structure_from_learned_potential": {"lattice_angstrom": [[9.567, 5.524, 0.0], [-9.567, 5.524, 0.0], [0.0, 0.0, 47.559]], "sites_fractional": [["Ga", 0.9923, 0.4892, 0.5892], ["Ga", 0.1641, 0.8332, 0.581], ["Ga", 0.0078, 0.0063, 0.5913], ["Ga", 0.1665, 0.3384, 0.5911], ["Ga", 0.3331, 0.6693, 0.5914], ["Ga", 0.3359, 0.1703, 0.5783], ["Ga", 0.496, 0.5013, 0.5952], ["Ga", 0.6747, 0.8345, 0.5902], ["Ga", 0.503, 0.0037, 0.589], ["Ga", 0.6646, 0.3381, 0.5922], ["Ga", 0.8337, 0.6672, 0.5903], ["Ga", 0.8268, 0.1639, 0.5897], ["N", 0.1637, 0.6646, 0.577], ["N", 0.3328, 0.9994, 0.5748], ["N", 0.1685, 0.1727, 0.5758], ["N", 0.3324, 0.5037, 0.5775], ["N", 0.5029, 0.834, 0.5773], ["N", 0.4995, 0.3402, 0.5754], ["N", 0.6643, 0.6624, 0.5776], ["N", 0.8392, 0.002, 0.5766], ["N", 0.6645, 0.1715, 0.5757], ["N", 0.8333, 0.5016, 0.5764], ["N", 0.9985, 0.8359, 0.5757], ["N", 0.9984, 0.3281, 0.5759], ["Ga", 0.1665, 0.6633, 0.5346], ["Ga", 0.3353, 0.9994, 0.5326], ["Ga", 0.1632, 0.1676, 0.5342], ["Ga", 0.3342, 0.5001, 0.5364], ["Ga", 0.5008, 0.8326, 0.5359], ["Ga", 0.5047, 0.339, 0.5345], ["Ga", 0.6653, 0.6654, 0.5363], ["Ga", 0.8334, 0.0003, 0.5357], ["Ga", 0.6673, 0.1685, 0.5353], ["Ga", 0.833, 0.5, 0.5356], ["Ga", 0.9966, 0.8333, 0.5343], ["Ga", 0.9997, 0.332, 0.5352], ["N", 0.0, 0.5, 0.5219], ["N", 0.1667, 0.8333, 0.5219], ["N", 0.0, 0.0, 0.5219], ["N", 0.1667, 0.3333, 0.5219], ["N", 0.3333, 0.6667, 0.5219], ["N", 0.3333, 0.1667, 0.5219], ["N", 0.5, 0.5, 0.5219], ["N", 0.6667, 0.8333, 0.5219], ["N", 0.5, 0.0, 0.5219], ["N", 0.6667, 0.3333, 0.5219], ["N", 0.8333, 0.6667, 0.5219], ["N", 0.8333, 0.1667, 0.5219], ["Ga", 0.0, 0.5, 0.4807], ["Ga", 0.1667, 0.8333, 0.4807], ["Ga", 0.0, 0.0, 0.4807], ["Ga", 0.1667, 0.3333, 0.4807], ["Ga", 0.3333, 0.6667, 0.4807], ["Ga", 0.3333, 0.1667, 0.4807], ["Ga", 0.5, 0.5, 0.4807], ["Ga", 0.6667, 0.8333, 0.4807], ["Ga", 0.5, 0.0, 0.4807], ["Ga", 0.6667, 0.3333, 0.4807], ["Ga", 0.8333, 0.6667, 0.4807], ["Ga", 0.8333, 0.1667, 0.4807], ["N", 0.1667, 0.6667, 0.4673], ["N", 0.3333, 1.0, 0.4673], ["N", 0.1667, 0.1667, 0.4673], ["N", 0.3333, 0.5, 0.4673], ["N", 0.5, 0.8333, 0.4673], ["N", 0.5, 0.3333, 0.4673], ["N", 0.6667, 0.6667, 0.4673], ["N", 0.8333, 1.0, 0.4673], ["N", 0.6667, 0.1667, 0.4673], ["N", 0.8333, 0.5, 0.4673], ["N", 0.0, 0.8333, 0.4673], ["N", 1.0, 0.3333, 0.4673], ["Ga", 0.1667, 0.6667, 0.4261], ["Ga", 0.3333, 1.0, 0.4261], ["Ga", 0.1667, 0.1667, 0.4261], ["Ga", 0.3333, 0.5, 0.4261], ["Ga", 0.5, 0.8333, 0.4261], ["Ga", 0.5, 0.3333, 0.4261], ["Ga", 0.6667, 0.6667, 0.4261], ["Ga", 0.8333, 1.0, 0.4261], ["Ga", 0.6667, 0.1667, 0.4261], ["Ga", 0.8333, 0.5, 0.4261], ["Ga", 0.0, 0.8333, 0.4261], ["Ga", 1.0, 0.3333, 0.4261], ["N", 0.0, 0.5, 0.4127], ["N", 0.1667, 0.8333, 0.4127], ["N", 0.0, 0.0, 0.4127], ["N", 0.1667, 0.3333, 0.4127], ["N", 0.3333, 0.6667, 0.4127], ["N", 0.3333, 0.1667, 0.4127], ["N", 0.5, 0.5, 0.4127], ["N", 0.6667, 0.8333, 0.4127], ["N", 0.5, 0.0, 0.4127], ["N", 0.6667, 0.3333, 0.4127], ["N", 0.8333, 0.6667, 0.4127], ["N", 0.8333, 0.1667, 0.4127], ["Ga", 0.0, 0.5, 0.3715], ["Ga", 0.1667, 0.8333, 0.3715], ["Ga", 0.0, 0.0, 0.3715], ["Ga", 0.1667, 0.3333, 0.3715], ["Ga", 0.3333, 0.6667, 0.3715], ["Ga", 0.3333, 0.1667, 0.3715], ["Ga", 0.5, 0.5, 0.3715], ["Ga", 0.6667, 0.8333, 0.3715], ["Ga", 0.5, 0.0, 0.3715], ["Ga", 0.6667, 0.3333, 0.3715], ["Ga", 0.8333, 0.6667, 0.3715], ["Ga", 0.8333, 0.1667, 0.3715], ["N", 0.1667, 0.6667, 0.3581], ["N", 0.3333, 1.0, 0.3581], ["N", 0.1667, 0.1667, 0.3581], ["N", 0.3333, 0.5, 0.3581], ["N", 0.5, 0.8333, 0.3581], ["N", 0.5, 0.3333, 0.3581], ["N", 0.6667, 0.6667, 0.3581], ["N", 0.8333, 1.0, 0.3581], ["N", 0.6667, 0.1667, 0.3581], ["N", 0.8333, 0.5, 0.3581], ["N", 0.0, 0.8333, 0.3581], ["N", 1.0, 0.3333, 0.3581], ["H", 0.3333, 1.0, 0.3366], ["H", 0.1667, 0.1667, 0.3366], ["H", 0.3333, 0.5, 0.3366], ["H", 0.5, 0.8333, 0.3366], ["H", 0.6667, 0.6667, 0.3366], ["H", 0.6667, 0.1667, 0.3366], ["H", 0.8333, 0.5, 0.3366], ["H", 0.0, 0.8333, 0.3366], ["H", 1.0, 0.3333, 0.3366], ["Ga", 0.991, 0.4871, 0.9997], ["Ga", 0.1634, 0.8236, 0.0006], ["Ga", 0.0089, 0.9953, 0.9982], ["Ga", 0.1604, 0.3297, 0.999], ["Ga", 0.3316, 0.6646, 0.0084], ["Ga", 0.335, 0.1771, 0.0017], ["Ga", 0.5003, 0.5032, 0.0005], ["Ga", 0.669, 0.8315, 0.9977], ["Ga", 0.498, 0.0017, 0.9981], ["Ga", 0.6646, 0.3367, 0.0021], ["Ga", 0.8373, 0.667, 0.0003], ["Ga", 0.8337, 0.1581, 0.0011], ["N", 0.1609, 0.6572, 0.0142], ["N", 0.3303, 0.0004, 0.012], ["N", 0.1648, 0.1677, 0.0139], ["N", 0.3292, 0.4959, 0.0137], ["N", 0.4999, 0.8347, 0.0125], ["N", 0.5001, 0.3383, 0.0153], ["N", 0.6687, 0.6679, 0.0131], ["N", 0.8366, 0.9917, 0.0128], ["N", 0.6653, 0.1646, 0.0125], ["N", 0.8339, 0.4996, 0.0147], ["N", 0.0031, 0.8307, 0.0141], ["N", 0.9972, 0.3274, 0.0142], ["Ga", 0.1636, 0.6653, 0.0557], ["Ga", 0.3331, 0.0003, 0.054], ["Ga", 0.1656, 0.1663, 0.0546], ["Ga", 0.3326, 0.4968, 0.0555], ["Ga", 0.5029, 0.8362, 0.0549], ["Ga", 0.5002, 0.334, 0.0555], ["Ga", 0.6676, 0.6673, 0.0542], ["Ga", 0.8344, 0.9984, 0.054], ["Ga", 0.6668, 0.1666, 0.0543], ["Ga", 0.8337, 0.5005, 0.055], ["Ga", 1.0, 0.8336, 0.0547], ["Ga", 0.0, 0.3328, 0.0548], ["N", 0.0, 0.5, 0.0681], ["N", 0.1667, 0.8333, 0.0681], ["N", 0.0, 0.0, 0.0681], ["N", 0.1667, 0.3333, 0.0681], ["N", 0.3333, 0.6667, 0.0681], ["N", 0.3333, 0.1667, 0.0681], ["N", 0.5, 0.5, 0.0681], ["N", 0.6667, 0.8333, 0.0681], ["N", 0.5, 0.0, 0.0681], ["N", 0.6667, 0.3333, 0.0681], ["N", 0.8333, 0.6667, 0.0681], ["N", 0.8333, 0.1667, 0.0681], ["Ga", 0.0, 0.5, 0.1092], ["Ga", 0.1667, 0.8333, 0.1092], ["Ga", 0.0, 0.0, 0.1092], ["Ga", 0.1667, 0.3333, 0.1092], ["Ga", 0.3333, 0.6667, 0.1092], ["Ga", 0.3333, 0.1667, 0.1092], ["Ga", 0.5, 0.5, 0.1092], ["Ga", 0.6667, 0.8333, 0.1092], ["Ga", 0.5, 0.0, 0.1092], ["Ga", 0.6667, 0.3333, 0.1092], ["Ga", 0.8333, 0.6667, 0.1092], ["Ga", 0.8333, 0.1667, 0.1092], ["N", 0.1667, 0.6667, 0.1227], ["N", 0.3333, 1.0, 0.1227], ["N", 0.1667, 0.1667, 0.1227], ["N", 0.3333, 0.5, 0.1227], ["N", 0.5, 0.8333, 0.1227], ["N", 0.5, 0.3333, 0.1227], ["N", 0.6667, 0.6667, 0.1227], ["N", 0.8333, 1.0, 0.1227], ["N", 0.6667, 0.1667, 0.1227], ["N", 0.8333, 0.5, 0.1227], ["N", 0.0, 0.8333, 0.1227], ["N", 1.0, 0.3333, 0.1227], ["Ga", 0.1667, 0.6667, 0.1638], ["Ga", 0.3333, 1.0, 0.1638], ["Ga", 0.1667, 0.1667, 0.1638], ["Ga", 0.3333, 0.5, 0.1638], ["Ga", 0.5, 0.8333, 0.1638], ["Ga", 0.5, 0.3333, 0.1638], ["Ga", 0.6667, 0.6667, 0.1638], ["Ga", 0.8333, 1.0, 0.1638], ["Ga", 0.6667, 0.1667, 0.1638], ["Ga", 0.8333, 0.5, 0.1638], ["Ga", 0.0, 0.8333, 0.1638], ["Ga", 1.0, 0.3333, 0.1638], ["N", 0.0, 0.5, 0.1773], ["N", 0.1667, 0.8333, 0.1773], ["N", 0.0, 0.0, 0.1773], ["N", 0.1667, 0.3333, 0.1773], ["N", 0.3333, 0.6667, 0.1773], ["N", 0.3333, 0.1667, 0.1773], ["N", 0.5, 0.5, 0.1773], ["N", 0.6667, 0.8333, 0.1773], ["N", 0.5, 0.0, 0.1773], ["N", 0.6667, 0.3333, 0.1773], ["N", 0.8333, 0.6667, 0.1773], ["N", 0.8333, 0.1667, 0.1773], ["Ga", 0.0, 0.5, 0.2184], ["Ga", 0.1667, 0.8333, 0.2184], ["Ga", 0.0, 0.0, 0.2184], ["Ga", 0.1667, 0.3333, 0.2184], ["Ga", 0.3333, 0.6667, 0.2184], ["Ga", 0.3333, 0.1667, 0.2184], ["Ga", 0.5, 0.5, 0.2184], ["Ga", 0.6667, 0.8333, 0.2184], ["Ga", 0.5, 0.0, 0.2184], ["Ga", 0.6667, 0.3333, 0.2184], ["Ga", 0.8333, 0.6667, 0.2184], ["Ga", 0.8333, 0.1667, 0.2184], ["N", 0.1667, 0.6667, 0.2319], ["N", 0.3333, 1.0, 0.2319], ["N", 0.1667, 0.1667, 0.2319], ["N", 0.3333, 0.5, 0.2319], ["N", 0.5, 0.8333, 0.2319], ["N", 0.5, 0.3333, 0.2319], ["N", 0.6667, 0.6667, 0.2319], ["N", 0.8333, 1.0, 0.2319], ["N", 0.6667, 0.1667, 0.2319], ["N", 0.8333, 0.5, 0.2319], ["N", 0.0, 0.8333, 0.2319], ["N", 1.0, 0.3333, 0.2319], ["H", 0.3333, 1.0, 0.2533], ["H", 0.1667, 0.1667, 0.2533], ["H", 0.3333, 0.5, 0.2533], ["H", 0.5, 0.8333, 0.2533], ["H", 0.6667, 0.6667, 0.2533], ["H", 0.6667, 0.1667, 0.2533], ["H", 0.8333, 0.5, 0.2533], ["H", 0.0, 0.8333, 0.2533], ["H", 1.0, 0.3333, 0.2533], ["La", 0.3131, 0.2227, 0.7921], ["O", 0.8611, 0.6917, 0.6292], ["O", 0.9327, 0.9885, 0.8813], ["O", 0.3235, 0.6825, 0.6302], ["O", 0.6216, 0.0262, 0.9046], ["La", 0.4058, 0.2161, 0.7186], ["Tm", 0.0177, 0.0545, 0.7166], ["O", 0.8553, 0.6699, 0.9619], ["O", 0.3685, 0.8387, 0.8611], ["O", 0.0581, 0.0186, 0.6281], ["O", 0.5563, 0.9081, 0.7311], ["O", 0.9894, 0.4657, 0.6274], ["Tm", 0.1243, 0.4218, 0.8986], ["O", 0.8101, 0.2703, 0.6804], ["O", 0.7234, 0.5858, 0.8542], ["Tm", 0.2861, 0.0065, 0.9477], ["Tm", 0.3184, 0.6378, 0.7807], ["O", 0.534, 0.7094, 0.7874], ["O", 0.8369, 0.138, 0.963], ["O", 0.4041, 0.4778, 0.8354], ["O", 0.3459, 0.1197, 0.8501], ["O", 0.4502, 0.7005, 0.6823], ["Tm", 0.3828, 0.6504, 0.8569], ["Tm", 0.892, 0.7095, 0.7123], ["O", 0.2222, 0.6075, 0.8233], ["Tm", 0.2058, 0.3902, 0.729], ["O", 0.9013, 0.0727, 0.6811], ["Tm", 0.1582, 0.8611, 0.7559], ["O", 0.0803, 0.5835, 0.9006], ["O", 0.5778, 0.9958, 0.6794], ["O", 0.0114, 0.3604, 0.8596], ["La", 0.7396, 0.2406, 0.9374], ["Tm", 0.7011, 0.4085, 0.7651], ["Tm", 0.9705, 0.282, 0.6533], ["O", 0.6628, 0.2815, 0.8671], ["La", 0.6502, 0.2317, 0.8171], ["O", 0.154, 0.3219, 0.9598], ["Tm", 0.961, 0.9786, 0.7832], ["O", 0.1614, 0.4195, 0.7739], ["N", 0.8673, 0.5563, 0.6807], ["La", 0.5021, 0.3745, 0.8665], ["N", 0.4695, 0.4861, 0.6347], ["La", 0.6004, 0.7177, 0.7271], ["O", 0.1779, 0.2223, 0.9051], ["O", 0.7581, 0.2825, 0.7373], ["La", 0.8302, 0.1218, 0.8716], ["O", 0.6346, 0.0417, 0.8424], ["O", 0.3495, 0.2051, 0.9631], ["La", 0.2226, 0.8464, 0.826], ["La", 0.3319, 0.7796, 0.709], ["La", 0.4965, 0.8231, 0.9309], ["N", 0.6324, 0.3523, 0.6296], ["Tm", 0.688, 0.541, 0.6537], ["O", 0.9928, 0.2814, 0.7239], ["Tm", 0.5281, 0.8491, 0.6474], ["O", 0.7095, 0.5747, 0.7416], ["O", 0.9791, 0.1668, 0.8016], ["N", 0.1567, 0.986, 0.794], ["O", 0.9779, 0.8795, 0.7448], ["O", 0.4933, 0.5194, 0.9622], ["La", 0.8928, 0.5162, 0.8698], ["O", 0.3246, 0.979, 0.7275], ["Tm", 0.6447, 0.903, 0.8115], ["Tm", 0.8815, 0.2222, 0.7661], ["Tm", 0.6274, 0.1806, 0.6522], ["O", 0.0391, 0.822, 0.8589], ["Tm", 0.3394, 0.3544, 0.9371], ["O", 0.9688, 0.4605, 0.9617], ["Tm", 0.0551, 0.3904, 0.8148], ["O", 0.6973, 0.8438, 0.6288], ["O", 0.4808, 0.0002, 0.9587], ["O", 0.1221, 0.5035, 0.6816], ["Tm", 0.1599, 0.0403, 0.8793], ["O", 0.207, 0.201, 0.7428], ["N", 0.4883, 0.2143, 0.7656], ["O", 0.2928, 0.3419, 0.689], ["O", 0.164, 0.3311, 0.6305], ["O", 0.6415, 0.826, 0.9595], ["N", 0.8638, 0.376, 0.7973], ["Tm", 0.3118, 0.5172, 0.6583], ["O", 0.5108, 0.3932, 0.9115], ["Tm", 0.005, 0.6308, 0.9387], ["O", 0.0275, 0.9027, 0.6881], ["Tm", 0.602, 0.6019, 0.816], ["O", 0.7315, 0.7262, 0.6871], ["Tm", 0.935, 0.442, 0.7084], ["O", 0.3021, 0.0099, 0.9046], ["O", 0.6564, 0.3548, 0.964], ["Tm", 0.002, 0.1366, 0.939], ["O", 0.3551, 0.6091, 0.7359], ["O", 0.9257, 0.2468, 0.9116], ["O", 0.8487, 0.0247, 0.7449], ["O", 0.1759, 0.7977, 0.9621], ["O", 0.6723, 0.0716, 0.785], ["La", 0.3307, 0.2396, 0.6451], ["Tm", 0.4804, 0.0438, 0.8754], ["O", 0.4562, 0.1902, 0.6749], ["Tm", 0.8387, 0.8066, 0.8553], ["O", 0.8071, 0.8418, 0.8121], ["Tm", 0.7477, 0.094, 0.7078], ["O", 0.0659, 0.6702, 0.7288], ["O", 0.485, 0.999, 0.6268], ["O", 0.8013, 0.1579, 0.6276], ["O", 0.6037, 0.7641, 0.8484], ["N", 0.3185, 0.8337, 0.7796], ["O", 0.5944, 0.4162, 0.8045], ["La", 0.0449, 0.6564, 0.6515], ["O", 0.0572, 0.0019, 0.9603], ["Tm", 0.67, 0.5219, 0.9414], ["Tm", 0.8841, 0.8997, 0.6557], ["Tm", 0.4925, 0.0148, 0.7598], ["O", 0.8142, 0.5076, 0.9129], ["O", 0.3474, 0.5656, 0.8986]]}, "structure_after_r2scan": {"lattice_angstrom": [[9.567, 5.524, 0.0], [-9.567, 5.524, 0.0], [0.0, 0.0, 47.559]], "sites_fractional": [["Ga", 0.9944, 0.4914, 0.5905], ["Ga", 0.1628, 0.8325, 0.582], ["Ga", 0.0061, 0.0065, 0.5918], ["Ga", 0.1657, 0.3398, 0.5908], ["Ga", 0.3346, 0.6718, 0.5911], ["Ga", 0.3368, 0.171, 0.5794], ["Ga", 0.4941, 0.4992, 0.5958], ["Ga", 0.6725, 0.8352, 0.5911], ["Ga", 0.5023, 0.0064, 0.5893], ["Ga", 0.6701, 0.3417, 0.5901], ["Ga", 0.8286, 0.6645, 0.5923], ["Ga", 0.8262, 0.1645, 0.5898], ["N", 0.1649, 0.6657, 0.5767], ["N", 0.3313, 0.9994, 0.5748], ["N", 0.1689, 0.173, 0.5761], ["N", 0.3321, 0.5046, 0.5773], ["N", 0.5035, 0.8376, 0.5772], ["N", 0.5001, 0.34, 0.5753], ["N", 0.6627, 0.6633, 0.5781], ["N", 0.838, 0.0022, 0.5769], ["N", 0.6648, 0.171, 0.5751], ["N", 0.8401, 0.5082, 0.5758], ["N", 0.997, 0.8355, 0.5766], ["N", 0.9972, 0.3292, 0.576], ["Ga", 0.1663, 0.6634, 0.535], ["Ga", 0.3349, 0.9992, 0.5331], ["Ga", 0.1636, 0.1677, 0.5347], ["Ga", 0.3342, 0.5004, 0.5366], ["Ga", 0.5011, 0.8333, 0.5361], ["Ga", 0.504, 0.3386, 0.5347], ["Ga", 0.6653, 0.6654, 0.5369], ["Ga", 0.8332, 0.0002, 0.5361], ["Ga", 0.6673, 0.1679, 0.5352], ["Ga", 0.8349, 0.5019, 0.5357], ["Ga", 0.9961, 0.8328, 0.5352], ["Ga", 0.9993, 0.3324, 0.5356], ["N", 0.0, 0.5, 0.5219], ["N", 0.1667, 0.8333, 0.5219], ["N", 0.0, 0.0, 0.5219], ["N", 0.1667, 0.3333, 0.5219], ["N", 0.3333, 0.6667, 0.5219], ["N", 0.3333, 0.1667, 0.5219], ["N", 0.5, 0.5, 0.5219], ["N", 0.6667, 0.8333, 0.5219], ["N", 0.5, 0.0, 0.5219], ["N", 0.6667, 0.3333, 0.5219], ["N", 0.8333, 0.6667, 0.5219], ["N", 0.8333, 0.1667, 0.5219], ["Ga", 0.0, 0.5, 0.4807], ["Ga", 0.1667, 0.8333, 0.4807], ["Ga", 0.0, 0.0, 0.4807], ["Ga", 0.1667, 0.3333, 0.4807], ["Ga", 0.3333, 0.6667, 0.4807], ["Ga", 0.3333, 0.1667, 0.4807], ["Ga", 0.5, 0.5, 0.4807], ["Ga", 0.6667, 0.8333, 0.4807], ["Ga", 0.5, 0.0, 0.4807], ["Ga", 0.6667, 0.3333, 0.4807], ["Ga", 0.8333, 0.6667, 0.4807], ["Ga", 0.8333, 0.1667, 0.4807], ["N", 0.1667, 0.6667, 0.4673], ["N", 0.3333, 1.0, 0.4673], ["N", 0.1667, 0.1667, 0.4673], ["N", 0.3333, 0.5, 0.4673], ["N", 0.5, 0.8333, 0.4673], ["N", 0.5, 0.3333, 0.4673], ["N", 0.6667, 0.6667, 0.4673], ["N", 0.8333, 1.0, 0.4673], ["N", 0.6667, 0.1667, 0.4673], ["N", 0.8333, 0.5, 0.4673], ["N", 0.0, 0.8333, 0.4673], ["N", 1.0, 0.3333, 0.4673], ["Ga", 0.1667, 0.6667, 0.4261], ["Ga", 0.3333, 1.0, 0.4261], ["Ga", 0.1667, 0.1667, 0.4261], ["Ga", 0.3333, 0.5, 0.4261], ["Ga", 0.5, 0.8333, 0.4261], ["Ga", 0.5, 0.3333, 0.4261], ["Ga", 0.6667, 0.6667, 0.4261], ["Ga", 0.8333, 1.0, 0.4261], ["Ga", 0.6667, 0.1667, 0.4261], ["Ga", 0.8333, 0.5, 0.4261], ["Ga", 0.0, 0.8333, 0.4261], ["Ga", 1.0, 0.3333, 0.4261], ["N", 0.0, 0.5, 0.4127], ["N", 0.1667, 0.8333, 0.4127], ["N", 0.0, 0.0, 0.4127], ["N", 0.1667, 0.3333, 0.4127], ["N", 0.3333, 0.6667, 0.4127], ["N", 0.3333, 0.1667, 0.4127], ["N", 0.5, 0.5, 0.4127], ["N", 0.6667, 0.8333, 0.4127], ["N", 0.5, 0.0, 0.4127], ["N", 0.6667, 0.3333, 0.4127], ["N", 0.8333, 0.6667, 0.4127], ["N", 0.8333, 0.1667, 0.4127], ["Ga", 0.0, 0.5, 0.3715], ["Ga", 0.1667, 0.8333, 0.3715], ["Ga", 0.0, 0.0, 0.3715], ["Ga", 0.1667, 0.3333, 0.3715], ["Ga", 0.3333, 0.6667, 0.3715], ["Ga", 0.3333, 0.1667, 0.3715], ["Ga", 0.5, 0.5, 0.3715], ["Ga", 0.6667, 0.8333, 0.3715], ["Ga", 0.5, 0.0, 0.3715], ["Ga", 0.6667, 0.3333, 0.3715], ["Ga", 0.8333, 0.6667, 0.3715], ["Ga", 0.8333, 0.1667, 0.3715], ["N", 0.1667, 0.6667, 0.3581], ["N", 0.3333, 1.0, 0.3581], ["N", 0.1667, 0.1667, 0.3581], ["N", 0.3333, 0.5, 0.3581], ["N", 0.5, 0.8333, 0.3581], ["N", 0.5, 0.3333, 0.3581], ["N", 0.6667, 0.6667, 0.3581], ["N", 0.8333, 1.0, 0.3581], ["N", 0.6667, 0.1667, 0.3581], ["N", 0.8333, 0.5, 0.3581], ["N", 0.0, 0.8333, 0.3581], ["N", 1.0, 0.3333, 0.3581], ["H", 0.3333, 1.0, 0.3366], ["H", 0.1667, 0.1667, 0.3366], ["H", 0.3333, 0.5, 0.3366], ["H", 0.5, 0.8333, 0.3366], ["H", 0.6667, 0.6667, 0.3366], ["H", 0.6667, 0.1667, 0.3366], ["H", 0.8333, 0.5, 0.3366], ["H", 0.0, 0.8333, 0.3366], ["H", 1.0, 0.3333, 0.3366], ["Ga", 0.9913, 0.4863, 0.0003], ["Ga", 0.164, 0.8224, 0.0013], ["Ga", 0.0115, 0.9966, 0.9972], ["Ga", 0.1605, 0.3281, 0.9985], ["Ga", 0.3325, 0.6639, 0.0076], ["Ga", 0.3363, 0.1744, 0.0026], ["Ga", 0.4988, 0.501, 0.0016], ["Ga", 0.6711, 0.829, 0.9965], ["Ga", 0.4988, 0.0007, 0.9979], ["Ga", 0.6651, 0.3396, 0.0012], ["Ga", 0.8397, 0.6682, 0.0009], ["Ga", 0.8343, 0.1574, 0.9997], ["N", 0.1616, 0.656, 0.0145], ["N", 0.3316, 0.9982, 0.0127], ["N", 0.1662, 0.1672, 0.014], ["N", 0.3278, 0.4948, 0.0142], ["N", 0.5024, 0.8338, 0.0121], ["N", 0.5008, 0.3371, 0.0158], ["N", 0.6693, 0.6666, 0.0134], ["N", 0.8376, 0.9914, 0.0121], ["N", 0.6668, 0.1664, 0.0118], ["N", 0.8348, 0.5, 0.015], ["N", 0.0053, 0.8331, 0.0143], ["N", 0.9969, 0.3253, 0.014], ["Ga", 0.1639, 0.665, 0.0556], ["Ga", 0.3333, 1.0, 0.0541], ["Ga", 0.1654, 0.1663, 0.0544], ["Ga", 0.332, 0.4967, 0.0554], ["Ga", 0.5033, 0.836, 0.0545], ["Ga", 0.5006, 0.3339, 0.0556], ["Ga", 0.6678, 0.6675, 0.0542], ["Ga", 0.8346, 0.9983, 0.0533], ["Ga", 0.6673, 0.1671, 0.0536], ["Ga", 0.8335, 0.5004, 0.055], ["Ga", 0.0003, 0.8343, 0.0546], ["Ga", 0.9998, 0.3321, 0.0544], ["N", 0.0, 0.5, 0.0681], ["N", 0.1667, 0.8333, 0.0681], ["N", 0.0, 0.0, 0.0681], ["N", 0.1667, 0.3333, 0.0681], ["N", 0.3333, 0.6667, 0.0681], ["N", 0.3333, 0.1667, 0.0681], ["N", 0.5, 0.5, 0.0681], ["N", 0.6667, 0.8333, 0.0681], ["N", 0.5, 0.0, 0.0681], ["N", 0.6667, 0.3333, 0.0681], ["N", 0.8333, 0.6667, 0.0681], ["N", 0.8333, 0.1667, 0.0681], ["Ga", 0.0, 0.5, 0.1092], ["Ga", 0.1667, 0.8333, 0.1092], ["Ga", 0.0, 0.0, 0.1092], ["Ga", 0.1667, 0.3333, 0.1092], ["Ga", 0.3333, 0.6667, 0.1092], ["Ga", 0.3333, 0.1667, 0.1092], ["Ga", 0.5, 0.5, 0.1092], ["Ga", 0.6667, 0.8333, 0.1092], ["Ga", 0.5, 0.0, 0.1092], ["Ga", 0.6667, 0.3333, 0.1092], ["Ga", 0.8333, 0.6667, 0.1092], ["Ga", 0.8333, 0.1667, 0.1092], ["N", 0.1667, 0.6667, 0.1227], ["N", 0.3333, 1.0, 0.1227], ["N", 0.1667, 0.1667, 0.1227], ["N", 0.3333, 0.5, 0.1227], ["N", 0.5, 0.8333, 0.1227], ["N", 0.5, 0.3333, 0.1227], ["N", 0.6667, 0.6667, 0.1227], ["N", 0.8333, 1.0, 0.1227], ["N", 0.6667, 0.1667, 0.1227], ["N", 0.8333, 0.5, 0.1227], ["N", 0.0, 0.8333, 0.1227], ["N", 1.0, 0.3333, 0.1227], ["Ga", 0.1667, 0.6667, 0.1638], ["Ga", 0.3333, 1.0, 0.1638], ["Ga", 0.1667, 0.1667, 0.1638], ["Ga", 0.3333, 0.5, 0.1638], ["Ga", 0.5, 0.8333, 0.1638], ["Ga", 0.5, 0.3333, 0.1638], ["Ga", 0.6667, 0.6667, 0.1638], ["Ga", 0.8333, 1.0, 0.1638], ["Ga", 0.6667, 0.1667, 0.1638], ["Ga", 0.8333, 0.5, 0.1638], ["Ga", 0.0, 0.8333, 0.1638], ["Ga", 1.0, 0.3333, 0.1638], ["N", 0.0, 0.5, 0.1773], ["N", 0.1667, 0.8333, 0.1773], ["N", 0.0, 0.0, 0.1773], ["N", 0.1667, 0.3333, 0.1773], ["N", 0.3333, 0.6667, 0.1773], ["N", 0.3333, 0.1667, 0.1773], ["N", 0.5, 0.5, 0.1773], ["N", 0.6667, 0.8333, 0.1773], ["N", 0.5, 0.0, 0.1773], ["N", 0.6667, 0.3333, 0.1773], ["N", 0.8333, 0.6667, 0.1773], ["N", 0.8333, 0.1667, 0.1773], ["Ga", 0.0, 0.5, 0.2184], ["Ga", 0.1667, 0.8333, 0.2184], ["Ga", 0.0, 0.0, 0.2184], ["Ga", 0.1667, 0.3333, 0.2184], ["Ga", 0.3333, 0.6667, 0.2184], ["Ga", 0.3333, 0.1667, 0.2184], ["Ga", 0.5, 0.5, 0.2184], ["Ga", 0.6667, 0.8333, 0.2184], ["Ga", 0.5, 0.0, 0.2184], ["Ga", 0.6667, 0.3333, 0.2184], ["Ga", 0.8333, 0.6667, 0.2184], ["Ga", 0.8333, 0.1667, 0.2184], ["N", 0.1667, 0.6667, 0.2319], ["N", 0.3333, 1.0, 0.2319], ["N", 0.1667, 0.1667, 0.2319], ["N", 0.3333, 0.5, 0.2319], ["N", 0.5, 0.8333, 0.2319], ["N", 0.5, 0.3333, 0.2319], ["N", 0.6667, 0.6667, 0.2319], ["N", 0.8333, 1.0, 0.2319], ["N", 0.6667, 0.1667, 0.2319], ["N", 0.8333, 0.5, 0.2319], ["N", 0.0, 0.8333, 0.2319], ["N", 1.0, 0.3333, 0.2319], ["H", 0.3333, 1.0, 0.2533], ["H", 0.1667, 0.1667, 0.2533], ["H", 0.3333, 0.5, 0.2533], ["H", 0.5, 0.8333, 0.2533], ["H", 0.6667, 0.6667, 0.2533], ["H", 0.6667, 0.1667, 0.2533], ["H", 0.8333, 0.5, 0.2533], ["H", 0.0, 0.8333, 0.2533], ["H", 1.0, 0.3333, 0.2533], ["La", 0.3201, 0.2377, 0.7907], ["O", 0.8479, 0.6962, 0.6309], ["O", 0.9392, 0.0036, 0.8891], ["O", 0.3314, 0.6921, 0.6294], ["O", 0.6281, 0.0459, 0.9048], ["La", 0.3892, 0.1944, 0.7162], ["Tm", 0.0079, 0.0549, 0.7172], ["O", 0.8637, 0.6813, 0.963], ["O", 0.3779, 0.8676, 0.8583], ["O", 0.0506, 0.024, 0.629], ["O", 0.5502, 0.9162, 0.7315], ["O", 0.0055, 0.4732, 0.6284], ["Tm", 0.139, 0.4364, 0.8973], ["O", 0.8157, 0.2784, 0.6802], ["O", 0.7348, 0.6031, 0.8543], ["Tm", 0.2839, 0.0008, 0.9478], ["Tm", 0.3339, 0.6428, 0.7843], ["O", 0.5558, 0.7462, 0.7899], ["O", 0.8342, 0.1348, 0.9616], ["O", 0.4354, 0.5225, 0.8366], ["O", 0.3574, 0.1511, 0.8514], ["O", 0.4438, 0.7067, 0.6822], ["Tm", 0.4097, 0.6896, 0.8565], ["Tm", 0.8856, 0.7129, 0.7134], ["O", 0.2257, 0.6127, 0.8256], ["Tm", 0.2098, 0.3881, 0.7308], ["O", 0.8925, 0.0741, 0.6814], ["Tm", 0.1489, 0.8554, 0.7567], ["O", 0.0806, 0.5899, 0.9011], ["O", 0.5683, 0.0167, 0.6799], ["O", 0.0155, 0.3665, 0.8597], ["La", 0.7479, 0.2577, 0.9372], ["Tm", 0.6928, 0.4119, 0.7627], ["Tm", 0.9673, 0.2736, 0.6539], ["O", 0.671, 0.3024, 0.8684], ["La", 0.6619, 0.2583, 0.8177], ["O", 0.1537, 0.3173, 0.9598], ["Tm", 0.967, 0.9828, 0.7846], ["O", 0.1903, 0.4041, 0.7796], ["N", 0.864, 0.5593, 0.6819], ["La", 0.506, 0.3985, 0.8666], ["N", 0.4565, 0.4733, 0.6345], ["La", 0.6121, 0.7432, 0.7313], ["O", 0.1908, 0.2488, 0.9036], ["O", 0.7562, 0.2839, 0.7371], ["La", 0.8332, 0.1318, 0.8725], ["O", 0.6453, 0.0697, 0.8429], ["O", 0.3588, 0.198, 0.9644], ["La", 0.2137, 0.8442, 0.8262], ["La", 0.3115, 0.7565, 0.7118], ["La", 0.5109, 0.8337, 0.9294], ["N", 0.6704, 0.3773, 0.6268], ["Tm", 0.6608, 0.509, 0.6564], ["O", 0.9969, 0.2883, 0.7269], ["Tm", 0.5243, 0.8635, 0.6489], ["O", 0.7041, 0.5857, 0.7427], ["O", 0.9235, 0.1374, 0.8066], ["N", 0.1652, 0.9988, 0.7947], ["O", 0.9699, 0.8798, 0.7462], ["O", 0.4839, 0.5133, 0.964], ["La", 0.8939, 0.5226, 0.871], ["O", 0.3113, 0.9656, 0.7269], ["Tm", 0.6873, 0.9471, 0.8126], ["Tm", 0.8702, 0.2233, 0.7669], ["Tm", 0.6351, 0.1995, 0.6517], ["O", 0.0523, 0.8496, 0.8608], ["Tm", 0.3405, 0.3423, 0.939], ["O", 0.9659, 0.4593, 0.9625], ["Tm", 0.0608, 0.3968, 0.8157], ["O", 0.6891, 0.8505, 0.6294], ["O", 0.4779, 0.9941, 0.959], ["O", 0.133, 0.5198, 0.685], ["Tm", 0.1726, 0.0613, 0.8794], ["O", 0.2007, 0.1937, 0.7424], ["N", 0.4815, 0.2217, 0.7616], ["O", 0.2619, 0.3273, 0.6879], ["O", 0.1602, 0.3321, 0.6298], ["O", 0.6503, 0.8121, 0.9581], ["N", 0.8763, 0.3917, 0.797], ["Tm", 0.3065, 0.5274, 0.6578], ["O", 0.5144, 0.4271, 0.9115], ["Tm", 0.0049, 0.6315, 0.9395], ["O", 0.0256, 0.9068, 0.6884], ["Tm", 0.6295, 0.6275, 0.8146], ["O", 0.7333, 0.7483, 0.6907], ["Tm", 0.9382, 0.447, 0.7097], ["O", 0.3116, 0.0319, 0.905], ["O", 0.6595, 0.3715, 0.9637], ["Tm", 0.9971, 0.1329, 0.9359], ["O", 0.36, 0.6077, 0.7393], ["O", 0.936, 0.2677, 0.9119], ["O", 0.8371, 0.024, 0.7457], ["O", 0.1769, 0.7939, 0.9632], ["O", 0.6621, 0.0896, 0.7859], ["La", 0.3042, 0.237, 0.6468], ["Tm", 0.4894, 0.0692, 0.8749], ["O", 0.5071, 0.28, 0.6746], ["Tm", 0.8461, 0.8235, 0.859], ["O", 0.8255, 0.84, 0.8139], ["Tm", 0.7383, 0.0994, 0.7082], ["O", 0.0518, 0.6631, 0.7307], ["O", 0.4816, 0.0149, 0.6268], ["O", 0.799, 0.1613, 0.6276], ["O", 0.6402, 0.8158, 0.8521], ["N", 0.3062, 0.8232, 0.7796], ["O", 0.596, 0.4294, 0.8025], ["La", 0.0289, 0.6601, 0.6519], ["O", 0.0654, 0.0089, 0.9596], ["Tm", 0.6726, 0.5468, 0.9421], ["Tm", 0.8716, 0.8919, 0.6567], ["Tm", 0.4804, 0.012, 0.7607], ["O", 0.8135, 0.518, 0.9144], ["O", 0.3629, 0.6138, 0.8983]]}, "definitions": "The barrier for holes is the channel's valence edge less the insulator's, and that for electrons is the insulator's conduction edge less the channel's. By our own rule, the glass's valence edge passes over one filled level for every 20 anions, which in oxides usually puts it 0.2 to 0.7 eV under the highest, and with nitrogen can put it further. Its conduction edge passes over up to as many empty levels that are spread over fewer than ten atoms.", "run_times": ["r²SCAN and HSE06 on the channel's crystal in our DFT code (4 atoms): 11 s on 16 vCPUs (Intel Xeon).", "melt, quench and vibrations of the glass with PET-MAD, 6 runs (97 atoms): 993 to 2,987 s each on 4 vCPUs (AMD EPYC, Intel Xeon).", "r²SCAN relaxation of the glass in our DFT code, 6 runs (97 atoms): 182 to 923 s each on 16 vCPUs (AMD EPYC, Intel Xeon).", "levels of the glass in our DFT code, once with HSE06 and twice with dielectric-dependent PBE0, 6 runs (97 atoms): 268 to 730 s each on 16 vCPUs (AMD EPYC, Intel Xeon).", "melt and quench of the insulator on the channel with PET-MAD, 10 runs (281 atoms): 1,071 to 1,629 s each on 16 vCPUs (AMD EPYC).", "r²SCAN relaxation of the stack in our DFT code, 10 runs (371 atoms): 504 to 968 s each on 16 vCPUs (AMD EPYC, Intel Xeon)."]}